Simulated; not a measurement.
{"formula": "Ag3Ga", "space_group": "Imm2", "property": "plasma frequency and Fermi velocity", "method": {"name": "r²SCAN", "program": "The DFT code and BoltzTraP2 26.3.1", "known_error": "In our tests on 28 metals, its plasma frequencies missed the measured ones by 13% in the median and were mostly too high, most of all in the magnets Fe and FeSn, at 1.7 and 2.6 times the measured."}, "notes": ["BoltzTraP2 interpolated the bands from 454 irreducible k-points. The sums over the Fermi surface are at 300 K, without spin–orbit coupling. The plasma frequency is Drude's, unscreened. All electrons are taken to have one mean free path λ, which isn't calculated. Correlations that make electrons heavier are left out."], "caution": "The crystal's structure or ground state is in some doubt; see the notes after the results.", "values": {"plasma_frequency_eV": 7.43, "rms_fermi_velocity_1e5_m_per_s": 11.7, "resistivity_times_mean_free_path_1e-16_ohm_m2": 10.9, "lowest_plasma_frequency_eV": 7.2, "highest_plasma_frequency_eV": 7.83, "resistivity_times_mean_free_path_along_best_axis_1e-16_ohm_m2": 9.41, "resistivity_times_mean_free_path_along_worst_axis_1e-16_ohm_m2": 12.4}, "structure": {"cell": {"a": 3.004, "b": 9.274, "c": 4.858}, "sites": [["Ag", "2a", 0, 0, 0], ["Ag", "4d", 0, 0.2417, 0.374], ["Ga", "2b", 0, 0.5, 0.0091]], "relaxed_in": "r²SCAN", "starting_structure": "a calculated one from the Alexandria database"}, "ground_state": {"method": "r²SCAN", "program": "dft", "energy_above_hull_meV_per_atom": 23, "magnetic_order": "none"}, "notes_on_the_results": {"notes": ["The plasma frequency is 7.83 eV along a, 7.25 along b and 7.20 along c, with a root mean square of 7.43. On their own k-mesh, these sums have 0.26 states per eV and atom at the Fermi level.", "The resistivity times λ is 9.41 × 10⁻¹⁶ Ω m² along a, 11.4 along c and 12.4 along b, with a harmonic mean of 10.9.", "The remaining notes are on the crystal's structure and ground state.", "Another structure of this formula, one built by analogy with a form of Ag₃Al, in space group R3, lies 23 meV per atom below the crystal."]}, "run_times": {"this_property": ["r²SCAN single point with band energies, 3 runs (4 atoms, 648 k-points): from 14 s (bands at 188 k-points) to 19 s (bands at 454 k-points) on 4 vCPUs (AMD EPYC), summing to 51 s.", "BoltzTraP2, band interpolation and Boltzmann transport, 2 runs (4 atoms, 3 bands): 8 s (188 irreducible k-points) and 9 s (454 irreducible k-points) on 4 vCPUs (AMD EPYC).", "Together these used 4.5 vCPU-minutes."]}}